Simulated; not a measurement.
{"formula": "PaAmO4", "space_group": "P4/mmm", "property": "refractive index and optical absorption", "method": {"name": "r²SCAN by independent particles, moved to HSE06's gap, without excitons, local fields, phonons or spin–orbit coupling", "program": "dft", "known_error": "In our test on PbTe, whose gap spin–orbit coupling nearly closes, this method falsely made it a solar cell of 28% efficiency."}, "notes": ["Spin–orbit coupling, which is left out, splits a partly filled f shell, and may change the gap and this spectrum markedly.", "The onsets share the error of HSE06's gap. In our tests on four magnetic dioxides of actinides, HSE06 missed the measured gap by 0.3 eV on average.", "The remaining notes are on the crystal's structure and ground state.", "Nearly all the compounds of Am from which the hull is built are copies of like elements' compounds, so a missing competing phase is likelier than usual.", "Few compounds of Pa have been made, so a missing competing phase is likelier than usual.", "A partly filled 5f shell has several states in r²SCAN, and a calculation can end in one that is up to 0.1 eV per atom above the lowest, with another gap and another ranking of the magnetic orders. In our tests against measurement, r²SCAN bound trivalent americium too weakly, by about 0.8 eV for each Am atom, and tetravalent by 0.4. So it can make americium divalent where it really isn't.", "The ground state's moments on americium are the spins alone, without the orbital moments that spin–orbit coupling brings. In trivalent americium, the usual kind, the orbital moment cancels the spin, so americium may really have no moment.", "r²SCAN puts the filled 5f levels of americium too high and the empty ones too low, so the real gap may be much wider than r²SCAN's, as it was by 1.5 to 2 eV in our tests of three dioxides.", "The ground state's two gaps alone don't show whether spin–orbit coupling has inverted the bands.", "With spin–orbit coupling a gap in r²SCAN is usually too narrow, unless the bands are inverted, so it needn't be nearer the real one than the gap without.", "r²SCAN can choose the wrong magnetic order, or give one to a crystal that really has none."], "caution": "Some of these results are doubtful; see the notes after them.", "values": {"refractive_index_at_long_wavelengths": 2.32, "electronic_permittivity": 5.38, "refractive_index_at_589_nm": 2.45, "refractive_index_at_589_nm_by_polarisation": {"across c": 2.44, "along c": 2.46}, "birefringence_at_long_wavelengths": 0.031, "birefringence_at_589_nm": 0.042, "abbe_number": null, "onset_of_direct_absorption_at_1_per_μm_eV": 2.77, "onset_above_band_gap_eV": 0.47, "onset_of_direct_absorption_at_10_per_μm_eV": 3.07, "direct_absorption_at_589_nm_per_μm": 0, "efficiency_of_an_ideal_solar_cell_0.5_μm_thick_by_direct_absorption_percent": 6.2}, "structure": {"cell": {"a": 3.829, "c": 5.488}, "sites": [["Pa", "1a", 0, 0, 0], ["Am", "1d", 0.5, 0.5, 0.5], ["O", "4i", 0, 0.5, 0.2343]], "relaxed_in": "r²SCAN", "starting_structure": "a guess, made by putting other elements into another crystal's structure, with its cell estimated from like compounds, by learned potentials and a fit to DFT's volumes"}, "ground_state": {"method": "r²SCAN", "program": "dft", "energy_above_hull_meV_per_atom": 13, "magnetic_order": "antiferromagnetic"}, "notes_on_the_results": {"notes": ["Spin–orbit coupling takes much of r²SCAN's gap, so this spectrum, which lacks it, may be far from the real one.", "Every transition is moved up by 1.82 eV, which makes the least direct gap 2.70 eV, as in HSE06. The band gap in HSE06 is 2.30 eV, and without phonons nothing is absorbed between the two.", "The transition across r²SCAN's least direct gap is forbidden or nearly so: its Kane energy 2|p|²/m is under 0.01 eV. No transition at that point up to 3.0 eV higher has a mean Kane energy of 1 eV.", "Some polarisation reaches 1 per μm at 2.73 eV, and at 2.85 eV all of them do, a spread of 0.11 eV. By axis, it is first reached at 2.76 eV across c and 2.83 eV along c.", "Up to 10 eV, the mean ε₂, smoothed by 0.1 eV, has peaks of 4.2 at 3.9 eV, 7.3 at 6.5 eV and 3.9 at 8.7 eV.", "The mean index rises by 0.1476 from 656 to 486 nm, for an Abbe number of 9.8, which doesn't count, since the crystal absorbs at or near those wavelengths.", "Sunlight (AM1.5G) offers 8.9 mA/cm² above the band gap of 2.30 eV, of which a film 500 nm thick on a mirror, with no reflection at its front, absorbs 3.4 by direct transitions. With only the radiative loss of a perfect absorber with that gap, a film's efficiency would be 6.2%. With so indirect a gap a real film also absorbs with a phonon's help, as silicon does, and could be far more efficient. That is as uncertain as the absorption near the edge.", "The shift exceeds the gap that it corrects, so the strength of the absorption near the edge is uncertain. Where that absorption is strong, the index is uncertain too, even at long wavelengths. In a magnet one shift for all transitions is crude, and those within an ion's own shell, which colour many such crystals, are missing. With Pa and Am, spin–orbit coupling could lower the edge by anything from almost nothing to about 1.2 eV, and no value from this spectrum is corrected for that. If p, d or f levels of Pa and Am form a band edge, spin–orbit coupling mixes them, which can brighten a weak or forbidden transition, though not one that parity forbids, and can shrink the spread between polarisations. r²SCAN misplaces the f levels of Pa and Am, so the transitions from or to them are unreliable.", "The order of its spins splits polarisations that the given structure makes alike, so the spread of the onsets is unsure, and the birefringence may owe something to that order.", "The remaining notes are on the crystal's structure and ground state.", "The crystal lies 13 meV per atom above another structure of this formula, one built by analogy with a form of NdPaO₄, in space group R-3m."]}, "run_times": {"this_property": ["HSE06 single point with band energies, 2 runs (12 atoms, 54 k-points, bands at 6 k-points, spin-polarised): 2.4 to 3.5 min each on 16 vCPUs (Intel Xeon).", "PBEsol+U single point, 2 runs (12 atoms, 16 k-points, spin-polarised): 14 s each on 4 vCPUs (Intel Xeon).", "PBEsol+U search for the lowest filling of the orbitals (12 atoms, 16 k-points, spin-polarised, light settings): 24 s on 4 vCPUs (Intel Xeon).", "r²SCAN single point with independent-particle optics, 2 runs (12 atoms, 250 k-points, spin-polarised): 79 s (1 k-point for the optics, 64 empty bands) and 28 min (84 empty bands, k·p interpolation between the k-points) on 4 vCPUs (Intel Xeon).", "Together these used 3.6 vCPU-hours."]}}